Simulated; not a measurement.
{"title": "Cl₂ breaking its Cl–Cl bond, on bare rutile GeO₂(110)", "sort": "an etchant's dissociation", "process": "chemical etching, by neutral molecules or atoms in a vacuum, with no ions, light or solvent", "equation": "the surface + Cl₂(g) → Cl (on 1 Ge) + Cl (on 1 O)", "notation": "A star marks an atom that is bound to the rest of the solid, a dot a dangling bond, and (g) one molecule or atom in the gas.", "surface": "bare rutile GeO₂(110).", "molecules": ["Cl₂, chlorine"], "series": [{"series": "A molecule breaks one of its bonds on a bare surface (the surface: bare rutile GeO₂(110))", "what_changes": "the etchant", "here": "Cl₂"}, {"series": "A molecule breaks one of its bonds on a bare surface (the etchant: Cl₂)", "what_changes": "the surface and its site", "here": "bare rutile GeO₂(110)"}], "method": {"slab": "The slab was cut from the bulk crystal, with 4 trilayers, of which the lowest 2 are held. Its back is bare and relaxed. For this record DFT relaxed all but the 72 held atoms of the slab's 144 (Ge₄₈O₉₆), in a periodic cell of 10.62 by 10.62 Å at 72° (1.07 nm²) that is 27.5 Å high. The cell's sides and the held atoms' places were set beforehand, with our DFT code, another plane-wave PAW code.", "dft": "Plane-wave PAW DFT in VASP 6.6.1, with a cutoff of 500 eV, the Γ point alone, Gaussian smearing of 0.01 eV and a dipole correction. Each gas is one molecule in a box, at the same cutoff. The PAW datasets are VASP's Cl_h, Ge_d and O_GW_new, whose projectors are applied in real space on slabs. Structures were converged on r²SCAN+rVV10's own forces, to 0.03 eV/Å unless a doubt says otherwise, by our optimiser, in which a learned potential only chooses the next point. Each energy is then a single point from a fresh start, with its total moment held at a whole number. Where a closed shell on a slab had orbitals that polarise easily, or a narrow gap, a start with opposed moments was tried too, and a triplet if that won, if the gap was narrow or, in r²SCAN+rVV10, if one atom had filled and empty levels close together. A molecule with a small gap was tried at other total moments. Other methods began from r²SCAN+rVV10's moments, and on a slab kept an open shell's total. The lowest state is given, and that search can miss a lower one. The values in HSE06-D3(BJ), rev-vdW-DF2 and RPBE are such single points on r²SCAN+rVV10's structures, and not those methods' own minima or saddles. RPBE has no dispersion term, so can put a state that dispersion binds, as it does a large adsorbed molecule, far too high. Short launches in RPBE start each run, seed its spins, and print the charges of r²SCAN+rVV10's orbitals, which they then hold still. Their energies and forces, of which VASP can warn, aren't used. HSE06's exact exchange is on VASP's coarser grid (PRECFOCK = Fast), which by an estimate puts about 1% of such cases off by 0.02 to 0.05 eV, or over 10% of a small value.", "search": "Paths were searched with the potential PET-MAD (PET-MAD-S 1.6, learned from r²SCAN without spin), with D3(BJ) added. From 1 choice of reacting atoms it relaxed 108 poses with the bonds half made, tried to climb from 14 of them to saddles, and drove the bonds from 10 other starts, and found 24 paths, repeats included. 2 of the lowest paths were then tried in DFT. The record gives one that runs downhill from the gas if there is one, and otherwise the lowest, preferring those without side reactions. Each saddle has a negative curvature in DFT, and was followed down on both sides. A lower path, or another reaction altogether, may exist. Any barrier between the gas and the path's start wasn't searched for in DFT. Beside those counts, a second search from 30 new starts, with another learned potential, offered DFT one further path. The path that is given came from it. The lowest product was sought from poses of the whole gas, and then by 207 relaxations in another learned potential, with the fragments set down at random sites or as in like cases' products. DFT relaxed 2 of the forms that those searches gave. The times that are listed leave out those searches' runs on the potentials.", "zero_point_terms": "They are harmonic, from the vibrations of 11 atoms at and around the reacting bonds, with all the others held. DFT's are from central differences of 0.03 Å, which soften the turning of an X–H, so that a free H₂'s or HF's reads up to about 200i cm⁻¹. "}, "known_errors": ["This sort of step hasn't been checked against measurements. Where 17 saddles from the same search were set against experiments, mostly for small molecules on silicon and metals, r²SCAN+rVV10's energy from the gas was off by 0.38 eV on average (70% of their mean size), and too low in 16. These checks, and any counts of repeated searches, are from calculations in our DFT code, another code. The quickest 26 of 28 steps that were searched afresh in both codes had the same sort of outcome, though in one a search found only a part of the path. Their r²SCAN+rVV10 barriers and other energies differed by a mean 0.018 eV (under 2%), and by at most 0.05 eV but for two reaction energies (0.13 and 0.28 eV), whose searches probably found different products. The other 2 weren't compared.", "In a random 44 steps with a whole barrier, a harder search from another seed moved that by a mean 0.04 eV (3%), and lowered no highest saddle by over 0.05 eV, but in two it found only a barrier 0.3 or 0.5 eV (5 or 48%) higher. Of eight with a partial or stray path, it lowered one by 1.05 eV (75% of those barriers' mean). Of 11 with no barrier, it gave a saddle in one. ", "Energies are electronic ones, extrapolated to no smearing, with no zero-point, thermal or entropy terms and no spin–orbit coupling. They hold for this slab and coverage, and the slab's size wasn't varied for this case.", "The usual search tries only some starts, at nearby pairs of sites, so for a dissociation it can miss a much easier route, such as an attack from another side or by a farther atom."], "doubts": ["Binding on this face changes with the number of layers. On the bare slab, split water is bound about 0.1 eV (7%) more weakly than with five or six."], "reacting_bonds": {"mechanism_searched": "One Cl–Cl bond parts. The halves were drawn towards open atoms of the surface, but are free to end anywhere, or to part further.", "site_and_mechanism": "with Cl drawn to Ge and Cl to O", "bonds_to_break": ["Cl145–Cl146"], "pairs_that_the_search_drew_together": ["Ge115–Cl145", "O139–Cl146"]}, "outcome": "One saddle was found on the path. The lowest product found is another form of Cl (on 1 Ge) + Cl (on 1 O).", "values": [{"quantity": "barrier", "definition": "The energy of the saddle less that of the adsorbed complex. The path itself starts 0.04 eV above the latter, and no barrier between those two was calculated.", "eV": {"r²SCAN+rVV10": 0.75, "HSE06-D3(BJ)": 1.04, "rev-vdW-DF2": 0.69, "RPBE": 1.12}, "agreement": "The slab's 3 methods with dispersion span 0.35 eV, or 47% of r²SCAN+rVV10's value.", "zero_point_term_to_add_eV": {"r²SCAN+rVV10": 0.0}}, {"quantity": "saddle's energy from the gas", "definition": "The energy of the saddle less that of the reactants apart. It's negative where the saddle lies below the gas's level.", "eV": {"r²SCAN+rVV10": 0.15, "HSE06-D3(BJ)": 0.51, "rev-vdW-DF2": 0.15, "RPBE": 1.27}, "agreement": "The slab's 3 methods with dispersion agree on the sign, and span 0.36 eV, or 240% of r²SCAN+rVV10's value. RPBE, without dispersion, has the same sign as r²SCAN+rVV10.", "zero_point_term_to_add_eV": {"r²SCAN+rVV10": 0.02}}, {"quantity": "reverse barrier", "definition": "The energy of the saddle less that of the path's end.", "eV": {"r²SCAN+rVV10": 0.89, "HSE06-D3(BJ)": 1.18, "rev-vdW-DF2": 0.68, "RPBE": 0.9}, "agreement": "The slab's 3 methods with dispersion span 0.50 eV, or 56% of r²SCAN+rVV10's value.", "zero_point_term_to_add_eV": {"r²SCAN+rVV10": -0.01}}, {"quantity": "largest rise", "definition": "Each method's own largest rise from one state to a later one, between the reactants and the products, among the states that it calculated. In r²SCAN+rVV10 it's from the adsorbed complex to the saddle.", "eV": {"r²SCAN+rVV10": 0.75, "HSE06-D3(BJ)": 1.04, "rev-vdW-DF2": 0.69, "RPBE": 1.27}, "agreement": "The slab's 3 methods with dispersion span 0.35 eV, or 47% of r²SCAN+rVV10's value.", "zero_point_term_to_add_eV": {"r²SCAN+rVV10": 0.0}}, {"quantity": "adsorption energy", "definition": "The energy of the adsorbed complex less that of the reactants apart. It's negative where the gas binds, before it reacts. Only places near the reacting sites were searched.", "eV": {"r²SCAN+rVV10": -0.6, "HSE06-D3(BJ)": -0.53, "rev-vdW-DF2": -0.53, "RPBE": 0.15}, "agreement": "The slab's 3 methods with dispersion agree on the sign, and span 0.07 eV, or 12% of r²SCAN+rVV10's value. RPBE, without dispersion, has the opposite sign to r²SCAN+rVV10.", "zero_point_term_to_add_eV": {"r²SCAN+rVV10": 0.02}}, {"quantity": "reaction energy", "definition": "The energy of the path's end less that of the reactants apart. It's negative where the step releases energy. The product is the minimum in which this path ends, and may not be the lowest.", "eV": {"r²SCAN+rVV10": -0.74, "HSE06-D3(BJ)": -0.67, "rev-vdW-DF2": -0.53, "RPBE": 0.37}, "agreement": "The slab's 3 methods with dispersion agree on the sign, and span 0.21 eV, or 28% of r²SCAN+rVV10's value. RPBE, without dispersion, has the opposite sign to r²SCAN+rVV10.", "zero_point_term_to_add_eV": {"r²SCAN+rVV10": 0.04}}, {"quantity": "reaction energy to the lowest product found", "definition": "The energy of the same bond's splitting, to the lowest product of a separate search over sites and conformers, which a learned potential proposed and DFT relaxed. No path to that product was calculated. This case's series take this value. In it Cl145 is bonded to Ge115; Cl146 is bonded to O139.", "eV": {"r²SCAN+rVV10": -0.76, "HSE06-D3(BJ)": -0.7, "rev-vdW-DF2": -0.53, "RPBE": 0.37}, "agreement": "The slab's 3 methods with dispersion agree on the sign, and span 0.23 eV, or 30% of r²SCAN+rVV10's value. RPBE, without dispersion, has the opposite sign to r²SCAN+rVV10."}], "rate_constants": {"about": "log₁₀ of rates in s⁻¹ over one saddle at one site, by harmonic transition-state theory. Each takes its method's energies, and r²SCAN+rVV10's quantum vibrations of the atoms that the zero-point terms cover, with those under 50 cm⁻¹ raised to that. The spread is that of the methods with dispersion. It isn't the whole error, since tunnelling, other paths, anharmonic motion and the other atoms' entropy are left out. None is given where a barrier is too low for the theory, or from a molecule that the method binds by under 3kT. They haven't been checked against measurements, and aren't rates of growth or etching.", "tables": [{"of": "From the gas over the saddle. It's for a free site and an ideal gas at 1 Torr, and holds while adsorbed molecules mostly desorb again. None is given where they would mostly fill the site.", "rates": [{"celsius": 25, "log10_per_second": {"r²SCAN+rVV10": -1.8, "HSE06-D3(BJ)": -7.9, "rev-vdW-DF2": -1.9, "RPBE": -20.8}, "spread_in_decades": 6.1}, {"celsius": 250, "log10_per_second": {"r²SCAN+rVV10": -0.4, "HSE06-D3(BJ)": -3.9, "rev-vdW-DF2": -0.4, "RPBE": -11.2}, "spread_in_decades": 3.5}, {"celsius": 600, "log10_per_second": {"r²SCAN+rVV10": 0.5, "HSE06-D3(BJ)": -1.6, "rev-vdW-DF2": 0.5, "RPBE": -6.0}, "spread_in_decades": 2.1}]}, {"of": "From the adsorbed complex over the saddle. The molecule can desorb instead, so this doesn't rank gases by how readily they react.", "rates": [{"celsius": 25, "log10_per_second": {"r²SCAN+rVV10": -1.2, "HSE06-D3(BJ)": -6.0, "rev-vdW-DF2": -0.1, "RPBE": null}, "spread_in_decades": 5.9}, {"celsius": 250, "log10_per_second": {"r²SCAN+rVV10": 4.2, "HSE06-D3(BJ)": 1.5, "rev-vdW-DF2": 4.9, "RPBE": null}, "spread_in_decades": 3.4}, {"celsius": 600, "log10_per_second": {"r²SCAN+rVV10": 7.1, "HSE06-D3(BJ)": 5.5, "rev-vdW-DF2": 7.5, "RPBE": null}, "spread_in_decades": 2.0}]}, {"of": "Backwards from the path's end over the saddle.", "rates": [{"celsius": 25, "log10_per_second": {"r²SCAN+rVV10": -2.6, "HSE06-D3(BJ)": -7.5, "rev-vdW-DF2": 0.9, "RPBE": -2.8}, "spread_in_decades": 8.4}, {"celsius": 250, "log10_per_second": {"r²SCAN+rVV10": 3.9, "HSE06-D3(BJ)": 1.1, "rev-vdW-DF2": 5.8, "RPBE": 3.7}, "spread_in_decades": 4.7}, {"celsius": 600, "log10_per_second": {"r²SCAN+rVV10": 7.3, "HSE06-D3(BJ)": 5.6, "rev-vdW-DF2": 8.5, "RPBE": 7.2}, "spread_in_decades": 2.9}]}]}, "states": {"about": "All of these are r²SCAN+rVV10's, unless a key names another method. An atom's number is its place in the cell, and a bonded neighbour is any atom within about 1.3 times the sum of the covalent radii, which at a saddle can be a mere contact. Energies count from the surface before the step, with any arriving gas far away. An imaginary wavenumber is from DFT's curvature along a direction that the optimiser's model gave, so its size is roughly a lower limit. A slab's gap and edges are those of the whole thin slab at its k-points, surface states and underside included, so they aren't the material's own. Where a molecule has no bound empty level, its LUMO is a state of its box. The dipole is the whole cell's, and is positive where its positive end is on top. Bader's charges are from VASP's smooth valence density, in basins that critic2 found, and in tests lay up to 0.23 e from those of our DFT code (about 6% of Si's, and 10% of H's). ", "in_order": [{"state": "the surface before the step", "is": "a minimum", "bonded_neighbours_Å": {"Ge115": "O103 1.80, O132 1.87, O127 1.87, O138 1.87, O133 1.87", "O139": "Ge121 1.79, Ge126 1.79"}, "bader_charges_e": {"Ge115": 2.5, "O139": -1.21}, "gap_eV": {"r²SCAN+rVV10": 2.26, "HSE06-D3(BJ)": 3.49}, "band_edges_from_the_vacuum_eV": {"r²SCAN+rVV10": {"highest_filled": -8.28, "lowest_empty": -6.02}, "HSE06-D3(BJ)": {"highest_filled": -9.17, "lowest_empty": -5.68}}, "dipole_e_Å": -0.01}, {"state": "the arriving gas", "is": "a molecule of Cl₂", "lengths_Å": {"Cl145–Cl146": 1.99}, "bonded_neighbours_Å": {"Cl145": "Cl146 1.99", "Cl146": "Cl145 1.99"}, "bader_charges_e": {"Cl145": 0.0, "Cl146": 0.0}, "homo_lumo_gap_eV": {"r²SCAN+rVV10": 3.5, "HSE06-D3(BJ)": 4.8}}, {"state": "the adsorbed complex", "is": "a minimum off the path, the lowest that was found with the gas whole, which may lie at another site", "energy_eV": -0.6, "lengths_Å": {"Cl145–Cl146": 2.01, "Cl145–Ge115": 2.79, "Cl145–O142": 2.64}, "bonded_neighbours_Å": {"Ge115": "O103 1.84, O132 1.87, O127 1.87, O133 1.87, O138 1.88", "O142": "Ge123 1.81, Ge124 1.81", "Cl145": "Cl146 2.01", "Cl146": "Cl145 2.01"}, "bader_charges_e": {"Ge115": 2.48, "O142": -1.2, "Cl145": 0.01, "Cl146": 0.01, "sum over the atoms from the gas": 0.02}, "gap_eV": {"r²SCAN+rVV10": 2.26, "HSE06-D3(BJ)": 3.39}, "dipole_e_Å": 0.17}, {"state": "the path's start", "is": "a minimum", "energy_eV": -0.57, "lengths_Å": {"Cl145–Cl146": 1.99, "Ge115–Cl145": 2.77, "O139–Cl146": 3.38}}, {"state": "the saddle", "is": "a saddle", "energy_eV": 0.15, "lengths_Å": {"Cl145–Cl146": 2.42, "Ge115–Cl145": 2.44, "O139–Cl146": 2.89}, "imaginary_wavenumber_per_cm": 225, "bonded_neighbours_Å": {"Ge115": "O138 1.88, O133 1.88, O132 1.88, O127 1.89, O103 1.95, Cl145 2.44", "O139": "Ge121 1.79, Ge126 1.79", "Cl145": "Cl146 2.42, Ge115 2.44", "Cl146": "O144 2.02, Cl145 2.42"}, "bader_charges_e": {"Ge115": 2.45, "O139": -1.21, "Cl145": -0.29, "Cl146": 0.1, "sum over the atoms from the gas": -0.2}, "gap_eV": {"r²SCAN+rVV10": 1.98, "HSE06-D3(BJ)": 2.99}, "dipole_e_Å": 0.07, "other_bonds_since_the_reactants": "O144–Cl146 formed"}, {"state": "the path's end", "is": "a minimum", "energy_eV": -0.74, "lengths_Å": {"Cl145–Cl146": 3.67, "Ge115–Cl145": 2.17, "O139–Cl146": 3.35}, "bonded_neighbours_Å": {"Ge115": "O132 1.90, O133 1.90, O127 1.90, O138 1.93, O103 2.10, Cl145 2.17", "O139": "Ge126 1.78, Ge121 1.80", "Cl145": "Ge115 2.17", "Cl146": "O144 1.68"}, "bader_charges_e": {"Ge115": 2.42, "O139": -1.21, "Cl145": -0.53, "Cl146": 0.29, "sum over the atoms from the gas": -0.25}, "gap_eV": {"r²SCAN+rVV10": 1.99, "HSE06-D3(BJ)": 3.08}, "dipole_e_Å": 0.09, "other_bonds_since_the_reactants": "O144–Cl146 formed"}]}, "structures": {"about": "Positions in Å of the reacting groups and the atoms that hold them, with the vacuum along +z. The minima and saddles are r²SCAN+rVV10's. The slab is periodic in its plane, so two bonded atoms may be printed a cell apart.", "the path's start": "O103 8.80 2.53 14.70; Ge115 8.80 2.52 16.53; Ge121 11.78 0.84 16.86; Ge126 9.45 -0.84 16.85; O127 9.30 4.31 16.78; O132 6.94 2.61 16.73; O133 10.65 2.43 16.73; O138 8.30 0.73 16.73; O139 10.61 0.02 17.93; O144 8.29 -1.68 17.94; Cl145 8.68 2.67 19.30; Cl146 7.98 0.90 19.86", "the saddle": "O103 8.80 2.55 14.73; Ge115 8.81 2.49 16.68; Ge121 11.81 0.85 16.85; Ge126 9.51 -0.82 16.74; O127 9.32 4.31 16.79; O132 6.93 2.57 16.69; O133 10.69 2.42 16.72; O138 8.35 0.68 16.47; O139 10.62 0.00 17.88; O144 8.29 -1.66 17.98; Cl145 8.56 2.37 19.11; Cl146 7.97 0.03 19.04", "the path's end": "O103 8.80 2.51 14.76; Ge115 8.80 2.52 16.86; Ge121 11.80 0.89 16.87; Ge126 9.52 -0.77 16.72; O127 9.31 4.35 16.69; O132 6.91 2.59 16.70; O133 10.69 2.44 16.68; O138 8.29 0.67 16.71; O139 10.60 0.01 17.89; O144 8.33 -1.74 17.98; Cl145 8.82 2.54 19.03; Cl146 7.75 -0.96 19.35"}, "run_times": ["search for the step's paths with the learned potential PET-MAD and D3(BJ) (146 atoms): 1,257 s on 16 vCPUs (Intel Xeon).", "starts for a second search with the learned potential PET-MAD and D3(BJ) (146 atoms): 462 s on 8 vCPUs (AMD EPYC).", "searches for saddles and their ends with a learned potential, and not DFT (146 atoms): 50 s on one shared H100.", "single points on a second search's paths with the learned potential PET-MAD and D3(BJ) (146 atoms): 55 s on 4 vCPUs (AMD EPYC).", "r²SCAN+rVV10 relaxation in VASP, with the learned potential PET-MAD choosing the steps, 4 runs (144 to 146 atoms): 753 to 1,395 s each on 32 vCPUs (AMD EPYC).", "r²SCAN+rVV10 single point in VASP, after a rough start in RPBE, 7 runs (144 to 146 atoms): 489 to 2,721 s each on 32 vCPUs (AMD EPYC, Intel Xeon).", "r²SCAN+rVV10 relaxation of a molecule in VASP, with the learned potential PET-MAD choosing the steps (2 atoms): 92 s on 8 vCPUs (AMD EPYC).", "r²SCAN+rVV10 single point of a molecule in VASP, after a rough start in RPBE (2 atoms): 130 s on 8 vCPUs (AMD EPYC).", "r²SCAN+rVV10 search for saddles and their ends in VASP, with the learned potential PET-MAD choosing the steps (146 atoms): 8,477 s on 32 vCPUs (AMD EPYC).", "rev-vdW-DF2 single point in VASP, after a rough start in RPBE, 5 runs (144 to 146 atoms): 607 to 1,689 s each on 16 vCPUs (AMD EPYC).", "RPBE single point in VASP, after a rough start in RPBE, 5 runs (144 to 146 atoms): 506 to 884 s each on 16 vCPUs (AMD EPYC, Intel Xeon).", "HSE06-D3(BJ) single point in VASP, after a rough start in RPBE, 5 runs (144 to 146 atoms): 915 to 4,103 s each on 32 vCPUs (AMD EPYC).", "rev-vdW-DF2 single point of a molecule in VASP, after a rough start in RPBE (2 atoms): 137 s on 8 vCPUs (AMD EPYC).", "RPBE single point of a molecule in VASP, after a rough start in RPBE (2 atoms): 50 s on 8 vCPUs (AMD EPYC).", "HSE06-D3(BJ) single point of a molecule in VASP, after a rough start in RPBE (2 atoms): 31 s on 8 vCPUs (AMD EPYC).", "r²SCAN+rVV10 force constants by finite differences in VASP, 4 runs (144 to 146 atoms): 13,288 to 19,195 s each on 32 vCPUs (AMD EPYC, Intel Xeon).", "r²SCAN+rVV10 force constants by finite differences in VASP (2 atoms): 271 s on 8 vCPUs (AMD EPYC)."]}